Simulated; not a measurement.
{"formula": "Al2S3", "space_group": "R-3c", "property": "band gap", "method": {"name": "HSE06, without phonons or spin–orbit coupling, but for the values that name the coupling", "program": "dft", "known_error": "In our tests on 150 semiconductors to which it gave 1 to 4 eV, HSE06 missed the measured gap by 0.3 eV on average, and was up to about 1 eV too narrow in ionic ones."}, "notes": ["HSE06's band edges were sought on its k-mesh, at points where the ground state's bands lie at or near their edges, and where its own levels pointed to a narrower gap. So a place that symmetry doesn't fix is usually taken from those bands, and is only rough.", "Coordinates of k are in the reciprocal axes of the conventional cell.", "The remaining notes are on the crystal's structure and ground state.", "A real form can lie above another if it is made at high pressure or temperature. DFT can also misrank two forms, as r²SCAN puts rutile above anatase, and hcp Co above bcc."], "caution": "The crystal's structure or ground state is in some doubt; see the notes after the results.", "values": {"band_gap_eV": 3.37, "gap_type": "indirect", "valence_top_at": "near k = (0.11, 0.11, 0)", "conduction_bottom_at": "near k = (0, 0, 1.07)", "least_direct_gap_eV": 3.69, "least_direct_gap_at": "near k = (0, 0.02, 0.98)", "band_gap_with_spin_orbit_eV": 3.37}, "measured": ["Measured on Al2S3 (α, P61): band gap 4.1 eV (300 K).", "Measured on Al2S3 (wurtzite): band gap 4.1 eV (298 K).", "Measured on Al2S3 (P61): band gap 4.1 eV."], "structure": {"cell": {"a": 6.04, "c": 16.372}, "sites": [["Al", "12c", 0, 0, 0.1514], ["S", "18e", 0.3066, 0, 0.25]], "relaxed_in": "r²SCAN", "starting_structure": "a calculated one from the Materials Project"}, "ground_state": {"method": "r²SCAN", "program": "dft", "energy_above_hull_meV_per_atom": 38, "band_gap_eV": 2.88, "magnetic_order": "none"}, "notes_on_the_results": {"notes": ["Spin–orbit coupling doesn't change the gap in r²SCAN on this structure, and so is taken not to change HSE06's.", "The remaining notes are on the crystal's structure and ground state.", "The crystal lies 38 meV per atom above another structure of this formula, one from the Materials Project in space group I4_1/amd."]}, "run_times": {"this_property": ["HSE06 single point with band energies (10 atoms, 4×4×4 k-mesh, bands at 5 k-points): 13 s on 16 vCPUs (AMD EPYC).", "r²SCAN+SOC single point with band energies (10 atoms, 4×4×4 k-mesh, with a search for the band edges over many further k-points): 5 s on 16 vCPUs (AMD EPYC).", "Together these used 4.8 vCPU-minutes.", "Of these, the runs added for a study of the band edges with spin–orbit coupling (methods run: r²SCAN+SOC) used 80 vCPU-seconds.", "A calculation may also rest on runs that weren't added for it."]}}